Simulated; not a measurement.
{"formula": "Cs2TlMgCl5", "space_group": "Immm", "property": "Bader charges", "method": {"name": "r²SCAN+rVV10, with Bader's analysis of the density", "program": "our DFT code", "known_error": "In our tests on over 100 crystals, our DFT code's and VASP's mean charges of an element differed by 0.01 e in the median, and by about 0.3 e at most, in perchlorates, where our DFT code's match a calculation with all the electrons."}, "notes": ["A Bader charge is not an oxidation state: in a salt it's usually smaller, and in an alloy it also counts how the atoms share the space.", "Our own script averages the atoms' charges, and gives any maximum of the density on a bond between two like atoms of a non-metal or metalloid to those atoms.", "The values leave out spin–orbit coupling.", "The remaining notes are on the crystal's structure and ground state.", "Without spin–orbit coupling, the gap in r²SCAN+rVV10 of a halide of Tl or Pb is typically about 10% too narrow.", "With spin–orbit coupling a gap in r²SCAN+rVV10 is usually too narrow, so it needn't be nearer the real one than the gap without."], "structure": {"cell": {"a": 4.892, "b": 7.265, "c": 16.022}, "sites": [["Cs", "4i", 0, 0, 0.2896], ["Tl", "2b", 0, 0.5, 0.5], ["Mg", "2d", 0.5, 0, 0.5], ["Cl", "2c", 0.5, 0.5, 0], ["Cl", "8l", 0, 0.2512, 0.11]], "relaxed_in": "r²SCAN+rVV10", "starting_structure": "a calculated one from the Alexandria database"}, "values": {"mean_charges_e": {"Cs": 0.85, "Tl": 0.8, "Mg": 1.74, "Cl": -0.85}, "mean_basin_volumes_Å3": {"Cs": 37.3, "Tl": 34.3, "Mg": 5.4, "Cl": 31.9}}, "ground_state": {"method": "r²SCAN+rVV10", "program": "our DFT code", "energy_above_hull_meV_per_atom": 67, "magnetic_order": "none"}, "notes_on_the_results": {"notes": ["The basins leave out 4% of the cell, where the density is under 0.001 electrons per bohr³."]}, "run_times": {"this_property": ["Our DFT code, r²SCAN+rVV10 single point with Bader charges (9 atoms, 135 k-points): 9 s on 4 vCPUs (AMD EPYC)."]}}